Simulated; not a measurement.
{"formula": "Gd2Sn2O7", "space_group": "Fd-3m", "property": "phonon spectrum", "method": {"name": "harmonic phonons by finite displacements in r²SCAN", "program": "The DFT code for the forces and phonopy 4.13 for the interpolation, with our own scripts for the force constants and sums", "known_error": "In our tests of r²SCAN on magnetic insulators, mostly with a U, the highest optical frequency at Γ, without any longitudinal shift, was typically 1% from the measured one and at worst 35% (17 crystals), and the entropy, which lacks the spins' part, up to 22% too low (4)."}, "notes": ["The force constants are from frozen waves at 4 distinct wavevectors, on a superlattice that is at least 14 Å across.", "Its magnetic state has less symmetry than its space group, as has any distortion that comes with it, which can split modes, and where it makes two kinds of one named point, the softer is listed.", "The LO–TO splitting is from Born charges and ε∞ found by perturbation theory with PBEsol, on the crystal as relaxed in PBEsol, so the longitudinal modes and the highest frequency are less sure than the rest.", "The sums over the modes are given whether or not the crystal survives to each temperature, and leave out anharmonicity, thermal expansion and the spins' part.", "An instability between the calculated wavevectors could be missed, as could a weak one to a uniform strain.", "The Debye temperature is that of a Debye spectrum with the same mean frequency, and can lie far from the usual one, which rests on the sound waves.", "The dispersion's lines are in the reciprocal axes of the conventional cell, and run from Γ up to the wave that doubles the primitive cell. A point with * is interpolated, which is least sure for the lowest branches, and can make a real mode imaginary. At ζ = 0 the longitudinal modes have their shift for that direction. The moments make some equivalent directions unlike. Each line is only one of those, and its indices don't say which.", "The values leave out spin–orbit coupling.", "The remaining notes are on the crystal's structure and ground state.", "The gap in r²SCAN is typically 20 to 30% too narrow, by our tests.", "r²SCAN can choose the wrong magnetic order, or give one to a crystal that really has none."], "values": {"has_imaginary_modes": false, "highest_frequency_cm-1": 752, "optical_frequencies_at_gamma_cm-1": [62, 62, 62, 99, 99, 102, 102, 102, 134, 134, 134, 162, 162, 162, 178, 178, 206, 206, 206, 240, 240, 240, 240, 273, 295, 295, 295, 305, 305, 305, 306, 306, 306, 342, 342, 342, 344, 344, 401, 401, 405, 405, 405, 414, 414, 414, 456, 492, 529, 529, 529, 545, 545, 545, 611, 611, 611, 693, 693, 693, 733, 733, 733], "frequencies_at_zone_boundary_cm-1": {"L": [63, 68, 68, 78, 78, 99, 99, 113, 113, 126, 129, 129, 150, 154, 162, 162, 176, 176, 181, 189, 202, 202, 204, 204, 217, 251, 254, 282, 282, 284, 291, 307, 307, 318, 321, 321, 339, 339, 386, 386, 388, 388, 392, 393, 393, 411, 411, 413, 466, 467, 518, 530, 530, 536, 544, 566, 566, 616, 616, 665, 665, 667, 693, 741, 741, 747], "X": [69, 69, 83, 83, 90, 90, 101, 101, 127, 127, 132, 132, 163, 163, 163, 163, 176, 176, 178, 178, 188, 188, 206, 206, 234, 234, 253, 253, 274, 274, 305, 305, 312, 312, 334, 334, 346, 346, 370, 370, 376, 376, 382, 382, 412, 412, 422, 422, 465, 465, 522, 522, 538, 538, 545, 545, 600, 600, 632, 632, 678, 678, 710, 710, 751, 751]}, "dispersion_cm-1": {"(ζ, 0, 0)": {"ζ = 0": [0, 0, 0, 62, 62, 62, 99, 99, 102, 102, 112, 134, 134, 139, 161, 161, 161, 178, 178, 206, 206, 235, 240, 240, 240, 240, 273, 295, 295, 295, 305, 305, 305, 306, 306, 307, 342, 342, 344, 344, 401, 401, 403, 405, 405, 405, 414, 414, 456, 492, 494, 529, 529, 529, 545, 545, 545, 611, 611, 672, 693, 693, 693, 733, 733, 733], "ζ = 1/2*": [51, 51, 70, 70, 70, 92, 95, 110, 111, 111, 131, 131, 135, 152, 154, 154, 168, 177, 184, 194, 194, 223, 223, 224, 234, 259, 260, 261, 284, 286, 296, 296, 309, 309, 320, 320, 345, 345, 356, 368, 388, 393, 394, 394, 411, 412, 413, 413, 459, 473, 520, 526, 526, 536, 545, 545, 574, 606, 606, 677, 684, 684, 686, 727, 743, 743], "ζ = 1": [69, 69, 83, 83, 90, 90, 101, 101, 127, 127, 132, 132, 163, 163, 163, 163, 176, 176, 178, 178, 188, 188, 206, 206, 234, 234, 253, 253, 274, 274, 305, 305, 312, 312, 334, 334, 346, 346, 370, 370, 376, 376, 382, 382, 412, 412, 422, 422, 465, 465, 522, 522, 538, 538, 545, 545, 600, 600, 632, 632, 678, 678, 710, 710, 751, 751]}, "(ζ, ζ, 0)": {"ζ = 0": [0, 0, 0, 62, 62, 62, 99, 99, 102, 102, 112, 134, 134, 139, 161, 161, 161, 178, 178, 206, 206, 235, 240, 240, 240, 240, 273, 295, 295, 295, 305, 305, 305, 306, 306, 307, 342, 342, 344, 344, 401, 401, 403, 405, 405, 405, 414, 414, 456, 492, 494, 529, 529, 529, 545, 545, 545, 611, 611, 672, 693, 693, 693, 733, 733, 733], "ζ = 1/2*": [65, 68, 72, 73, 83, 93, 105, 114, 118, 122, 129, 131, 141, 150, 153, 163, 167, 181, 183, 192, 192, 202, 214, 218, 223, 249, 261, 264, 281, 284, 291, 298, 313, 314, 323, 326, 340, 349, 369, 384, 385, 386, 387, 396, 402, 410, 412, 419, 464, 469, 521, 529, 530, 534, 545, 563, 564, 620, 621, 642, 670, 686, 692, 734, 742, 749], "ζ = 1": [69, 69, 83, 83, 90, 90, 101, 101, 127, 127, 132, 132, 163, 163, 163, 163, 176, 176, 178, 178, 188, 188, 206, 206, 234, 234, 253, 253, 274, 274, 305, 305, 312, 312, 334, 334, 346, 346, 370, 370, 376, 376, 382, 382, 412, 412, 422, 422, 465, 465, 522, 522, 538, 538, 545, 545, 600, 600, 632, 632, 678, 678, 710, 710, 751, 751]}, "(ζ, ζ, ζ)": {"ζ = 0": [0, 0, 0, 62, 62, 62, 99, 99, 102, 102, 112, 134, 134, 139, 161, 161, 161, 178, 178, 206, 206, 235, 240, 240, 240, 240, 273, 295, 295, 295, 305, 305, 305, 306, 306, 307, 342, 342, 344, 344, 401, 401, 403, 405, 405, 405, 414, 414, 456, 492, 494, 529, 529, 529, 545, 545, 545, 611, 611, 672, 693, 693, 693, 733, 733, 733], "ζ = 1/4*": [46, 46, 63, 71, 71, 84, 99, 99, 107, 107, 132, 132, 132, 149, 155, 160, 160, 180, 180, 202, 202, 223, 227, 227, 232, 246, 263, 284, 284, 290, 293, 302, 302, 313, 313, 315, 338, 338, 371, 371, 394, 394, 396, 400, 400, 411, 412, 412, 459, 475, 513, 530, 530, 532, 544, 555, 555, 613, 613, 669, 679, 679, 693, 738, 738, 740], "ζ = 1/2": [63, 68, 68, 78, 78, 99, 99, 113, 113, 126, 129, 129, 150, 154, 162, 162, 176, 176, 181, 189, 202, 202, 204, 204, 217, 251, 254, 282, 282, 284, 291, 307, 307, 318, 321, 321, 339, 339, 386, 386, 388, 388, 392, 393, 393, 411, 411, 413, 466, 467, 518, 530, 530, 536, 544, 566, 566, 616, 616, 665, 665, 667, 693, 741, 741, 747]}}, "density_of_states": {"bin_width_cm-1": 40, "percent_of_modes": [0, 6, 7, 9, 9, 6, 5, 9, 6, 9, 6, 3, 1, 9, 2, 3, 3, 3, 4]}, "mean_frequency_cm-1": 337, "mean_frequency_by_element_cm-1": {"Gd": 123, "Sn": 220, "O": 432}, "debye_temperature_of_the_mean_frequency_K": 647, "widest_gap_cm-1": 33, "branch_groups": [{"branches": 48, "range_cm-1": [0, 423], "kinetic_energy_percent": {"O": 51, "Gd": 25, "Sn": 24}}, {"branches": 18, "range_cm-1": [456, 752], "kinetic_energy_percent": {"O": 96}}], "zero_point_energy_meV_per_atom": 62.7, "vibrational_free_energy_meV_per_atom": {"50 K": 62, "100 K": 61, "200 K": 51, "298 K": 33, "600 K": -59, "1000 K": -235}, "vibrational_entropy_J_per_K_mol_atoms": {"50 K": 1.5, "100 K": 5.5, "200 K": 13.9, "298 K": 20.9, "600 K": 36.1, "1000 K": 48.3}, "isochoric_heat_capacity_J_per_K_mol_atoms": {"50 K": 3.3, "100 K": 8.5, "200 K": 15.8, "298 K": 19.5, "600 K": 23.3, "1000 K": 24.3}, "isochoric_specific_heat_at_298_K_J_per_g_K": 0.324, "mean_on_site_force_constant_N_per_m": {"Gd": 184, "Sn": 441, "O": 202}, "rms_displacement_along_one_axis_at_298_K_Å": {"Gd": 0.073, "Sn": 0.052, "O": 0.075}, "rms_displacement_along_one_axis_at_0_K_Å": {"Gd": 0.033, "Sn": 0.029, "O": 0.055}}, "measured": ["The measured heat capacity is 19.49 J/(K·mol of atoms), at 298.15 K, by adiabatic calorimetry (Pechkovskaya et al., 2022).", "The measured standard entropy is 23.65 J/(K·mol of atoms), with the magnetic entropy included, at 298.15 K, by relaxation and adiabatic calorimetry (Pechkovskaya et al., 2022).", "A measured heat capacity is at constant pressure, and so tends to lie above one at constant volume. It also includes any share of the spins and of the conduction electrons.", "A measured entropy includes any share of the spins and of the conduction electrons, and what expansion adds, which a value at a fixed volume leaves out.", "Measured: heat capacity 214.4 J/(mol K), or 19.49 J/(K·mol of atoms) (powder, 298.15 K, adiabatic calorimetry).", "Measured: heat capacity 214.4 J/(mol K) (powder, 298.15 K, adiabatic calorimetry).", "Measured: highest zone-centre phonon 741 cm⁻¹ (Raman).", "Measured: standard entropy 260.1 J/(mol K) (powder, 298.15 K, relaxation and adiabatic calorimetry)."], "structure": {"origin_choice": 2, "cell": {"a": 10.478}, "sites": [["Gd", "16c", 0, 0, 0], ["Sn", "16d", 0.5, 0.5, 0.5], ["O", "8a", 0.125, 0.125, 0.125], ["O", "48f", 0.4144, 0.125, 0.125]], "relaxed_in": "r²SCAN", "starting_structure": "a calculated one from the Materials Project"}, "ground_state": {"method": "r²SCAN", "program": "dft", "energy_above_hull_meV_per_atom": 0, "magnetic_order": "antiferromagnetic"}, "notes_on_the_results": {"notes": ["The optical frequencies at Γ are without the shift of the longitudinal modes, which takes none above the highest.", "The zone's boundary is listed only where a wave doubles the cell. The softest mode there has 100% of its kinetic energy on Gd, and moves the atoms mostly across the wavevector. Gd moves furthest.", "The forces are those of its calculated antiferromagnetic order at 0 K."]}, "run_times": {"this_property": ["r²SCAN single point (22 atoms, 4×4×4 k-mesh, spin-polarised): 76 s on 4 vCPUs (AMD EPYC).", "r²SCAN single point, 49 runs (spin-polarised): from 49 s (22 atoms, 4×4×4 k-mesh) to 5.9 min (44 atoms, 32 k-points) on 16 vCPUs, summing to 2.1 h.", "PBEsol single point, 2 runs (22 atoms, spin-polarised): 14 s (3×3×3 k-mesh) and 48 s (5×5×5 k-mesh) on 4 vCPUs (AMD EPYC).", "PBEsol relaxation (22 atoms, 3×3×3 k-mesh, spin-polarised, 4 steps): 13 s on 16 vCPUs (AMD EPYC).", "PBEsol single point with band energies, 3 runs (22 atoms, 5×5×5 k-mesh, spin-polarised): from 19 s (bands at 30 k-points) to 50 s (bands at 56 k-points) on 16 vCPUs, summing to 97 s.", "PBEsol DFPT permittivity and Born charges with their ground state (22 atoms, 75 k-points, 144-point k-mesh for the field's response in a reduced basis, spin-polarised): 12 min on 16 vCPUs (Intel Xeon).", "phonopy, phonon spectrum and thermal properties from given force constants (22 atoms): 6 s on 4 vCPUs (AMD EPYC).", "phonopy, phonon density of states from given force constants (22 atoms): 3 s on 4 vCPUs (AMD EPYC).", "phonopy, phonon dispersion from given force constants (22 atoms): 1 s on 4 vCPUs (AMD EPYC).", "Together these used 38 vCPU-hours."]}}